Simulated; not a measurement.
{"material": "amorphous Zn₃₄Al₂₆Sn₂₃In₁₇ oxide", "family": "amorphous oxide semiconductors", "design": {"base": "Zn", "second": "Sn", "second_percent": 23, "third": "In", "third_percent": 17, "fourth": "Al", "fourth_percent": 26}, "nominal_atomic_percent": {"Al": 10.63, "In": 6.95, "O": 59.1, "Sn": 9.41, "Zn": 13.91}, "method": "One cell of this glass, which learned potentials quenched from the melt and DFT then relaxed. One cell's values scatter about the glass's. Springs kept the hot anions from pairing. So fast a quench leaves more disorder than a real glass has, and the composition may really crystallise or unmix. VASP then calculated the cells in r²SCAN+rVV10 at one k-point, without spin. A cell counts as relaxed if no force is over 0.15 eV/Å. A learned potential proposes how the ions follow a strain or a field, and directions in which it slides are pinned. That can leave one cell's modulus a fifth too high. The moduli are Voigt's averages, an upper bound. Neighbours are counted within 1.32 times the cation's usual distance to its three nearest anions, and their means are over the cations. The mean bond length averages each kind of bond's median. The formation energy is from the elements' crystals and molecules, whose runs had their own cutoff and k-meshes, with no correction. The electrons' responses are plain r²SCAN's. ε∞ is from our DFT code, by perturbation theory on a 3×3×3 mesh, with the cells as VASP had relaxed them. The ions' part of κ is VASP's, with Born charges from a finite field at one k-point. The spectrum is VASP's, of independent electrons on a 3×3×3 mesh, with the empty bands raised by HSE06's shift. Tauc's line is fitted where α is 30,000 to 200,000 per cm, and no gap is given where it ends well below the cells' lowest transitions. The index is at 633 nm, from our DFT code's ε∞, with that spectrum's dispersion.", "check_against_measurements": {"summary": "Against measurements on dense films and bulk glasses of oxides and oxynitrides, this method's mean error, and its root-mean-square error in a change, were: density 1% low and 5% (45 cases); Young's modulus 18% low and 21% (29 cases); index 1% high and 3% (34 cases); dielectric constant κ 3% low and 37% (76 cases); Tauc gap 13% low and 23% (31 cases, and 1 with no value). Over amorphous materials of all sorts, they were 1% high and 2% for 50 bond lengths, and 1% high and 13% for 53 coordination numbers. No formation energy or thermal conductivity was compared. Those cases had ε∞ from VASP's finite field at one k-point, so the index and κ with our DFT code's ε∞ haven't been compared with measurements.", "properties": {"density": {"bar": "met", "least_change_taken_as_resolved": "12%"}, "Young's modulus": {"bar": "missed, with an error in a change of 21% (23% among films), against a bar of 11% and 64% for predicting no change", "least_change_taken_as_resolved": "26%"}, "refractive index": {"bar": "missed, with an error in a change of 4.1% among films, against a bar of 3.5% and 19% for predicting no change", "least_change_taken_as_resolved": "7%"}, "dielectric constant κ": {"bar": "missed, with an error in a change of 37% (45% among films), against a bar of 15% and 90% for predicting no change", "least_change_taken_as_resolved": "57%"}, "mean bond length": {"bar": "missed, with an error in a change of 2.7% among films, against a bar of 2% and 22% for predicting no change", "least_change_taken_as_resolved": "4%"}, "mean coordination number": {"bar": "missed, with an error in a change of 13% (15% among films), against a bar of 10% and 69% for predicting no change", "least_change_taken_as_resolved": "17%"}}}, "atoms_in_the_cell": {"Al": 11, "In": 7, "O": 59, "Sn": 9, "Zn": 14}, "density_g_per_cm3": 5.409, "youngs_modulus_gpa": 109.582, "mean_coordination": 4.854, "mean_bond_length_angstrom": 1.999, "formation_energy_ev_per_atom": -2.079, "static_dielectric_constant": 13.978, "refractive_index": 1.98, "bulk_modulus_gpa": 97.151, "shear_modulus_gpa": 41.761, "electronic_dielectric_constant": 3.768, "hse06_gap_between_levels_at_gamma_ev": 2.612, "failures": [], "structure_from_the_learned_potential": {"cubic_cell_side_angstrom": 10.762, "positions_angstrom": {"Al": [[7.489, 2.443, 0.093], [1.295, 8.981, 9.374], [2.08, 3.45, 5.977], [2.466, 6.665, 6.028], [5.556, 8.299, 1.395], [10.443, 3.596, 0.306], [0.89, 9.125, 1.615], [0.518, 6.757, 3.271], [6.359, 8.987, 6.919], [9.855, 1.005, 2.074], [2.319, 9.806, 6.216]], "In": [[7.744, 4.078, 5.342], [8.291, 5.106, 2.194], [10.012, 1.537, 5.783], [1.957, 1.715, 8.459], [9.841, 0.905, 9.427], [3.368, 3.64, 3.171], [9.824, 8.903, 6.952]], "O": [[10.703, 2.664, 1.801], [5.249, 7.806, 3.055], [0.954, 2.236, 6.684], [0.521, 2.401, 10.003], [3.07, 3.311, 7.692], [2.522, 6.333, 9.6], [6.352, 7.477, 5.969], [0.671, 8.3, 0.111], [4.988, 10.013, 1.435], [7.553, 6.032, 4.005], [5.022, 4.886, 2.785], [6.1, 6.505, 9.068], [8.062, 2.404, 9.062], [2.475, 9.289, 2.443], [7.056, 8.774, 0.611], [9.163, 6.725, 6.341], [5.136, 8.891, 8.176], [6.075, 3.702, 10.448], [6.367, 1.746, 1.353], [10.391, 1.007, 3.823], [6.954, 6.143, 1.101], [0.403, 0.039, 1.324], [0.604, 10.111, 5.957], [9.809, 3.789, 5.355], [5.695, 4.49, 5.313], [3.325, 1.227, 10.115], [7.305, 4.622, 7.402], [3.484, 4.101, 0.812], [5.332, 0.995, 3.917], [1.929, 6.468, 2.271], [6.165, 0.531, 9.356], [8.708, 6.212, 9.306], [3.17, 1.694, 2.103], [0.854, 10.663, 8.989], [0.941, 6.933, 4.959], [3.494, 2.647, 5.143], [3.972, 5.976, 7.352], [8.785, 1.097, 0.418], [1.589, 5.127, 6.627], [7.832, 8.631, 7.856], [0.349, 5.124, 10.686], [1.648, 3.941, 4.235], [9.072, 0.458, 7.511], [2.639, 8.234, 6.819], [0.24, 7.993, 8.358], [10.651, 8.39, 2.857], [8.267, 0.175, 2.64], [3.588, 6.512, 4.68], [7.791, 1.851, 5.516], [8.668, 3.825, 0.393], [4.569, 7.127, 0.401], [3.283, 0.255, 7.362], [7.908, 3.341, 3.254], [3.372, 10.434, 4.867], [10.146, 5.469, 2.912], [8.809, 9.295, 5.157], [6.12, 10.632, 6.422], [3.07, 9.033, 9.619], [5.526, 2.321, 7.159]], "Sn": [[4.174, 7.278, 8.926], [7.575, 6.598, 7.577], [7.151, 1.258, 7.614], [5.211, 5.215, 0.789], [7.161, 1.547, 3.466], [4.539, 1.129, 5.849], [5.526, 6.235, 4.367], [3.818, 10.705, 2.878], [4.349, 10.502, 9.133]], "Zn": [[10.596, 5.527, 5.882], [10.567, 6.722, 9.777], [7.09, 10.623, 0.939], [10.676, 3.629, 3.525], [3.249, 7.568, 3.062], [7.731, 4.436, 9.324], [1.656, 1.457, 0.82], [4.991, 4.255, 7.115], [10.403, 9.812, 4.168], [2.086, 5.671, 0.592], [2.428, 4.937, 8.398], [4.574, 2.304, 0.455], [8.283, 7.614, 4.679], [7.509, 7.327, 10.33]]}}, "structure_relaxed_by_dft": {"cubic_cell_side_angstrom": 10.734, "positions_angstrom": {"Al": [[7.446, 2.426, 0.08], [1.287, 8.946, 9.357], [2.072, 3.437, 5.974], [2.479, 6.627, 6.035], [5.526, 8.295, 1.378], [10.407, 3.581, 0.29], [0.872, 9.098, 1.604], [0.522, 6.73, 3.282], [6.341, 8.968, 6.907], [9.829, 1.001, 2.074], [2.333, 9.766, 6.22]], "In": [[7.736, 4.079, 5.323], [8.276, 5.098, 2.167], [9.988, 1.52, 5.767], [1.943, 1.698, 8.443], [9.811, 0.879, 9.415], [3.356, 3.667, 3.174], [9.792, 8.896, 6.935]], "O": [[10.674, 2.653, 1.783], [5.234, 7.815, 3.045], [0.951, 2.214, 6.668], [0.506, 2.392, 9.96], [3.067, 3.283, 7.681], [2.494, 6.332, 9.562], [6.324, 7.459, 5.956], [0.659, 8.257, 0.113], [4.95, 10.005, 1.4], [7.53, 6.033, 3.965], [5.02, 4.878, 2.751], [6.067, 6.487, 9.03], [8.055, 2.395, 9.03], [2.448, 9.28, 2.44], [7.039, 8.757, 0.608], [9.129, 6.699, 6.309], [5.14, 8.886, 8.186], [6.045, 3.68, 10.399], [6.347, 1.759, 1.372], [10.405, 1.008, 3.809], [6.939, 6.124, 1.072], [0.386, 0.034, 1.298], [0.623, 10.069, 5.946], [9.788, 3.765, 5.363], [5.685, 4.471, 5.272], [3.301, 1.229, 10.11], [7.269, 4.598, 7.371], [3.465, 4.106, 0.778], [5.315, 0.984, 3.913], [1.935, 6.434, 2.289], [6.163, 0.547, 9.351], [8.681, 6.195, 9.264], [3.154, 1.717, 2.118], [0.847, 10.621, 8.966], [0.957, 6.93, 4.966], [3.484, 2.641, 5.132], [3.957, 5.941, 7.321], [8.744, 1.084, 0.422], [1.583, 5.106, 6.631], [7.813, 8.608, 7.84], [0.339, 5.11, 10.659], [1.64, 3.949, 4.241], [9.054, 0.436, 7.491], [2.676, 8.195, 6.84], [0.244, 7.972, 8.317], [10.615, 8.352, 2.849], [8.253, 0.183, 2.658], [3.58, 6.475, 4.663], [7.769, 1.848, 5.504], [8.633, 3.804, 0.389], [4.555, 7.127, 0.383], [3.286, 0.245, 7.36], [7.913, 3.34, 3.246], [3.366, 10.387, 4.861], [10.117, 5.45, 2.923], [8.796, 9.288, 5.134], [6.106, 10.605, 6.402], [3.057, 9.013, 9.609], [5.512, 2.311, 7.148]], "Sn": [[4.14, 7.273, 8.869], [7.546, 6.575, 7.546], [7.142, 1.26, 7.587], [5.192, 5.212, 0.752], [7.132, 1.559, 3.457], [4.521, 1.121, 5.841], [5.517, 6.226, 4.34], [3.798, 10.692, 2.869], [4.344, 10.483, 9.155]], "Zn": [[10.573, 5.509, 5.873], [10.547, 6.683, 9.713], [7.092, 10.596, 0.949], [10.643, 3.596, 3.525], [3.238, 7.57, 3.068], [7.718, 4.42, 9.293], [1.647, 1.468, 0.829], [4.998, 4.239, 7.088], [10.415, 9.775, 4.161], [2.068, 5.679, 0.592], [2.437, 4.895, 8.405], [4.548, 2.319, 0.461], [8.273, 7.603, 4.648], [7.485, 7.317, 10.285]]}}, "run_times": ["r²SCAN response to a field in our DFT code, 4 runs (100 to 103 atoms): 25 to 42 s each on one H100."]}